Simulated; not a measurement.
{"formula": "CsRb2Pb2F7", "space_group": "C2/m", "property": "orbital make-up of the electronic states", "method": {"name": "r²SCAN, with Löwdin's projections of the states", "program": "our DFT code", "known_error": "In our tests on 61 crystals, our DFT code and VASP agreed within 0.05 eV on a centre and 1 point on a share nine times in ten, but another choice of orbitals often changes a share by 10 to 60% of itself, and typically moves a centre by 0.1 eV, or by 0.3 for an early metal's d and 0.7 for a metal's p."}, "notes": ["Our DFT code projects the states on free atoms' orbitals, made orthogonal by Löwdin's method, and our own script averages over energy, so counts and shares are approximate.", "A shell's centre is the mean energy of the middle 80% of its filled states, over all its element's atoms, and its marks are the means around their 10% and 90% points. Its count includes its share of the bonds, so a formally empty shell has one too.", "What a shell has below the lowest energy that is counted, as in the 2s bands of N, O and F, is left out, so its count can be short.", "Energies are from the valence-band top, and states are counted down to −12 eV, or −17 for Cs 5p, Rb 4p and Pb 6s. A shell may have gaps between its marks, so its centre is a mean and needn't be a level. Weight in a distant band can pull a mark far out, and the centre too.", "The shares of the highest filled and the lowest empty state are means over any states that are degenerate with them. Those within 0.3 eV can differ, since a flatter band nearby can outweigh that state.", "The rest of the states lies in shells that aren't named, such as most elements' outer s, or in no orbital, as between the atoms. At the lowest empty state it is so large that the named shells are a poor description. Most metals' empty p shells aren't projected on, so their neighbours' counts and shares take in part of that weight.", "The empty d shell of Cs isn't projected on, so the other atoms' shares take in part of that weight.", "These states are calculated without spin–orbit coupling, which would split Cs 5p, Pb 6p and Rb 4p.", "The remaining notes are on the crystal's structure and ground state.", "Without spin–orbit coupling, the gap in r²SCAN of a halide of Tl or Pb is typically about 10% too narrow.", "With spin–orbit coupling a gap in r²SCAN is usually too narrow, so it needn't be nearer the real one than the gap without."], "structure": {"cell": {"a": 6.64, "b": 6.993, "c": 12.187, "beta": 104.79}, "sites": [["Cs", "2a", 0, 0, 0], ["Rb", "4i", 0.1518, 0, 0.3694], ["Pb", "4i", 0.4172, 0, 0.7935], ["F", "2b", 0, 0.5, 0], ["F", "4i", 0.2577, 0, 0.5959], ["F", "8j", 0.1555, 0.2153, 0.8002]], "relaxed_in": "r²SCAN", "starting_structure": "a calculated one from the Alexandria database"}, "values": {"filled_shells": {"Cs 5p": {"electrons_per_atom": 5.9, "centre_eV": -7.55, "lower_mark_eV": -7.7, "upper_mark_eV": -7.1}, "Rb 4p": {"electrons_per_atom": 6.0, "centre_eV": -10.0, "lower_mark_eV": -10.1, "upper_mark_eV": -9.9}, "Pb 6s": {"electrons_per_atom": 1.8, "centre_eV": -5.34, "lower_mark_eV": -7.9, "upper_mark_eV": -0.8}, "Pb 6p": {"electrons_per_atom": 0.7, "centre_eV": -4.1, "lower_mark_eV": -6.1, "upper_mark_eV": -2.0}, "F 2p": {"electrons_per_atom": 5.7, "centre_eV": -3.33, "lower_mark_eV": -4.7, "upper_mark_eV": -2.5}}, "shares_within_0.3_eV_of_the_valence_band_top_percent": {"F 2p": 55, "Pb 6s": 37, "Pb 6p": 7, "the rest": 2}, "shares_within_0.3_eV_of_the_conduction_band_bottom_percent": {"Pb 6p": 57, "F 2p": 5, "Pb 6s": 2, "the rest": 36}, "shares_of_the_highest_filled_state_percent": {"F 2p": 55, "Pb 6s": 38, "Pb 6p": 6, "the rest": 1}, "shares_of_the_lowest_empty_state_percent": {"Pb 6p": 27, "F 2p": 7, "Pb 6s": 2, "the rest": 65}}, "ground_state": {"method": "r²SCAN", "program": "our DFT code", "energy_above_hull_meV_per_atom": 36, "magnetic_order": "none"}, "notes_on_the_results": {"notes": ["The highest energy at which Cs 5p holds most of the states is −7.37 eV, with no empty range between that and the next filled states. The highest energy at which Rb 4p holds most of the states is −9.87 eV, and the next band begins 1.55 eV above that."]}, "run_times": {"this_property": ["Our DFT code, r²SCAN single point with density of states (12 atoms, 108 k-points, 720-point k-mesh for the density of states): 31 s on 16 vCPUs (Intel Xeon)."]}}